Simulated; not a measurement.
{"formula": "TiCoC", "space_group": "P-62m", "property": "Bader charges", "method": {"name": "r²SCAN, with Bader's analysis of the density", "program": "our DFT code", "known_error": "In our tests on over 100 crystals, our DFT code's and VASP's mean charges of an element differed by 0.01 e in the median, and by about 0.3 e at most, in perchlorates, where our DFT code's match a calculation with all the electrons."}, "notes": ["Sites are numbered by element in the order of the structure's list, and are given only where an element's atoms differ by 0.05 e or more.", "A Bader charge is not an oxidation state: in a salt it's usually smaller, and in an alloy it also counts how the atoms share the space.", "Our own script averages the atoms' charges, and gives any maximum of the density on a bond between two like atoms of a non-metal or metalloid to those atoms.", "Electrons between the atoms, as in an electride, count as an atom's unless the density has a maximum there.", "The remaining notes are on the crystal's structure and ground state.", "r²SCAN puts the magnetic metals Cr, Fe and Co too low in energy beside many of their compounds, so one that has been made can seem unstable, most of all where that element is among its competing phases.", "r²SCAN can give a metal moments that are too large, or that the real one lacks, and can choose the wrong order."], "values": {"mean_charges_e": {"Ti": 1.56, "Co": 0.01, "C": -1.57}, "charges_of_unlike_sites_e": {"C1": -1.32, "C2": -1.69}, "mean_basin_volumes_Å3": {"Ti": 8.2, "Co": 10.1, "C": 10.4}}, "structure": {"cell": {"a": 5.669, "c": 3.096}, "sites": [["Ti", "3f", 0.4102, 0, 0], ["Co", "3g", 0.7527, 0, 0.5], ["C", "1a", 0, 0, 0], ["C", "2d", "1/3", "2/3", 0.5]], "relaxed_in": "r²SCAN", "starting_structure": "a guess, made by putting other elements into a known structure and scaling its cell"}, "ground_state": {"method": "r²SCAN", "program": "our DFT code", "energy_above_hull_meV_per_atom": 220, "magnetic_order": "antiferromagnetic"}, "run_times": {"this_property": ["Our DFT code, r²SCAN single point with Bader charges (18 atoms, 648 k-points, spin-polarised): 37 s on 16 vCPUs (AMD EPYC)."]}}